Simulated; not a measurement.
{"material": "amorphous Ti₇₃Ta₁₄Zn₁₃ oxide", "family": "optical oxide films and glasses", "design": {"base": "Ti", "second": "Ta", "second_percent": 14, "third": "Zn", "third_percent": 13, "fourth": null, "fourth_percent": 0}, "nominal_atomic_percent": {"O": 65.99, "Ta": 4.76, "Ti": 24.83, "Zn": 4.42}, "method": "One cell of this glass, which learned potentials quenched from the melt and DFT then relaxed. One cell's values scatter about the glass's. Springs kept the hot anions from pairing. So fast a quench leaves more disorder than a real glass has, and the composition may really crystallise or unmix. VASP then calculated the cells in r²SCAN+rVV10 at one k-point, without spin. A learned potential proposes how the ions follow a strain or a field, and directions in which it slides are pinned. That can leave one cell's modulus a fifth too high. The moduli are Voigt's averages, an upper bound. Neighbours are counted within 1.32 times the cation's usual distance to its three nearest anions, and their means are over the cations. The mean bond length averages each kind of bond's median. The formation energy is from the elements' crystals and molecules, with no correction. The electrons' responses are plain r²SCAN's. The spectrum is of independent electrons on a finer mesh, with the empty bands raised by HSE06's shift. Tauc's line is fitted where α is 30,000 to 200,000 per cm, and no gap is given where it ends well below the cells' lowest transitions. The index is at 633 nm, from ε∞ in a finite field, with that spectrum's dispersion.", "check_against_measurements": {"summary": "Against measurements on dense films and bulk glasses of oxides and oxynitrides, this method's mean error, and its root-mean-square error in a change, were: density 1% low and 5% (45 cases); Young's modulus 18% low and 21% (29 cases); index 1% high and 3% (34 cases); dielectric constant κ 3% low and 37% (76 cases); Tauc gap 13% low and 23% (31 cases, and 1 with no value). Over amorphous materials of all sorts, they were 1% high and 2% for 50 bond lengths, and 1% high and 13% for 53 coordination numbers. No formation energy or thermal conductivity was compared.", "properties": {"density": {"bar": "met", "least_change_taken_as_resolved": "12%"}, "Young's modulus": {"bar": "missed, with an error in a change of 21% (23% among films), against a bar of 11% and 64% for predicting no change", "least_change_taken_as_resolved": "26%"}, "refractive index": {"bar": "missed, with an error in a change of 4.1% among films, against a bar of 3.5% and 19% for predicting no change", "least_change_taken_as_resolved": "7%"}, "dielectric constant κ": {"bar": "missed, with an error in a change of 37% (45% among films), against a bar of 15% and 90% for predicting no change", "least_change_taken_as_resolved": "57%"}, "Tauc gap": {"bar": "missed, with an error in a change of 23%, against a bar of 9% and 39% for predicting no change", "least_change_taken_as_resolved": "26%"}, "mean bond length": {"bar": "missed, with an error in a change of 2.7% among films, against a bar of 2% and 22% for predicting no change", "least_change_taken_as_resolved": "4%"}, "mean coordination number": {"bar": "missed, with an error in a change of 13% (15% among films), against a bar of 10% and 69% for predicting no change", "least_change_taken_as_resolved": "17%"}}}, "atoms_in_the_cell": {"O": 65, "Ta": 4, "Ti": 25, "Zn": 5}, "density_g_per_cm3": 4.661, "youngs_modulus_gpa": 123.963, "mean_coordination": 5.471, "mean_bond_length_angstrom": 1.96, "formation_energy_ev_per_atom": -3.077, "static_dielectric_constant": 24.659, "refractive_index": 2.305, "tauc_gap_ev": 4.105, "bulk_modulus_gpa": 113.216, "shear_modulus_gpa": 47.044, "electronic_dielectric_constant": 5.022, "hse06_gap_between_levels_at_gamma_ev": 4.142, "failures": [], "structure_from_the_learned_potential": {"cubic_cell_side_angstrom": 10.538, "positions_angstrom": {"O": [[9.602, 8.258, 4.07], [6.479, 7.133, 3.219], [2.905, 9.095, 0.175], [4.908, 4.991, 9.822], [7.578, 3.838, 9.959], [1.963, 9.484, 8.104], [0.859, 0.026, 10.466], [1.591, 6.748, 2.928], [1.627, 3.62, 9.806], [8.594, 9.916, 5.651], [0.458, 4.166, 7.261], [7.09, 3.112, 4.281], [3.101, 7.001, 7.092], [7.413, 6.468, 8.501], [2.576, 3.48, 3.251], [0.74, 9.427, 5.683], [6.156, 4.349, 2.258], [4.814, 1.685, 5.666], [1.726, 6.046, 8.873], [1.283, 1.68, 2.037], [7.825, 0.523, 9.156], [1.874, 1.451, 5.193], [6.566, 1.715, 0.651], [3.26, 4.485, 7.609], [4.3, 10.266, 8.919], [5.383, 2.659, 8.555], [3.26, 6.515, 0.49], [8.735, 8.32, 10.309], [9.135, 0.532, 0.948], [9.66, 5.486, 9.758], [10.214, 6.879, 7.549], [4.757, 1.808, 2.88], [0.676, 7.255, 0.349], [5.824, 6.898, 0.729], [3.118, 1.641, 10.519], [2.292, 5.185, 5.32], [3.548, 10.125, 6.289], [4.323, 5.969, 3.093], [1.189, 9.208, 2.459], [4.508, 7.682, 9.005], [9.107, 8.997, 7.841], [8.073, 8.996, 2.264], [3.02, 8.17, 4.57], [5.322, 6.709, 5.375], [5.587, 9.522, 4.437], [6.968, 0.991, 6.591], [10.263, 1.111, 7.246], [7.93, 7.343, 6.001], [5.086, 4.19, 5.233], [6.122, 9.675, 0.246], [9.811, 2.518, 9.553], [7.25, 3.854, 7.035], [4.162, 8.527, 2.125], [5.725, 8.915, 7.082], [0.019, 3.98, 3.99], [3.836, 3.849, 1.125], [5.339, 5.711, 7.538], [1.075, 4.555, 1.519], [8.522, 2.937, 1.815], [0.536, 6.895, 5.427], [9.167, 6.199, 1.913], [7.998, 5.504, 4.122], [2.07, 1.535, 8.104], [7.277, 0.756, 3.323], [10.021, 0.543, 3.482]], "Ta": [[6.455, 2.253, 2.506], [6.369, 4.307, 8.69], [4.802, 8.365, 0.265], [4.741, 7.918, 3.792]], "Ti": [[0.364, 0.198, 1.652], [0.761, 5.407, 10.403], [1.223, 8.152, 4.189], [8.387, 2.268, 0.167], [3.97, 5.38, 6.099], [2.492, 0.141, 9.671], [2.273, 3.038, 1.094], [3.619, 6.007, 8.868], [8.576, 10.122, 3.817], [1.533, 4.873, 3.543], [8.378, 7.164, 3.074], [3.616, 8.89, 7.689], [0.517, 2.676, 8.322], [6.443, 7.22, 6.957], [6.227, 5.228, 3.937], [9.047, 7.052, 9.013], [6.405, 2.724, 5.889], [4.743, 5.396, 1.344], [9.609, 8.16, 6.124], [1.989, 7.803, 1.315], [8.625, 0.191, 7.48], [5.415, 10.472, 5.953], [1.581, 0.28, 6.536], [1.204, 5.816, 6.972], [7.982, 9.69, 0.524]], "Zn": [[3.514, 2.167, 4.311], [0.523, 2.126, 3.961], [3.447, 2.858, 8.812], [9.118, 4.451, 2.775], [5.832, 0.88, 9.451]]}}, "structure_relaxed_by_dft": {"cubic_cell_side_angstrom": 10.541, "positions_angstrom": {"O": [[9.695, 8.381, 4.13], [6.51, 7.023, 3.228], [2.861, 9.106, 0.211], [4.931, 4.989, 9.8], [7.62, 3.84, 9.87], [1.981, 9.492, 8.156], [0.868, 0.072, 10.463], [1.591, 6.761, 2.951], [1.683, 3.635, 9.807], [8.665, 10.033, 5.676], [0.46, 4.195, 7.3], [7.01, 2.962, 4.257], [3.037, 7.01, 7.061], [7.448, 6.449, 8.391], [2.569, 3.492, 3.244], [0.781, 9.426, 5.758], [6.129, 4.331, 2.237], [4.799, 1.621, 5.59], [1.723, 6.056, 8.878], [1.259, 1.693, 2.035], [7.844, 0.858, 9.025], [1.885, 1.442, 5.194], [6.502, 1.783, 0.564], [3.257, 4.491, 7.604], [4.358, 10.164, 9.069], [5.395, 2.702, 8.444], [3.217, 6.498, 0.478], [8.704, 8.22, 10.39], [9.087, 0.406, 0.916], [9.655, 5.503, 9.771], [10.263, 6.979, 7.583], [4.701, 1.773, 2.79], [0.653, 7.236, 0.368], [5.782, 6.999, 0.64], [3.157, 1.659, 10.528], [2.272, 5.197, 5.312], [3.561, 10.133, 6.351], [4.314, 6.019, 3.029], [1.187, 9.216, 2.451], [4.408, 7.669, 9.013], [9.033, 9.044, 7.881], [8.053, 8.838, 2.474], [3.044, 8.218, 4.526], [5.304, 6.687, 5.344], [5.662, 9.461, 4.469], [6.918, 0.963, 6.579], [10.331, 1.141, 7.28], [7.985, 7.42, 5.818], [5.028, 4.16, 5.213], [6.235, 9.728, 0.227], [9.904, 2.524, 9.641], [7.246, 3.89, 6.952], [4.278, 8.633, 2.091], [5.719, 8.837, 7.093], [0.004, 3.954, 4.001], [3.811, 3.929, 1.111], [5.323, 5.758, 7.515], [1.063, 4.558, 1.515], [8.471, 2.89, 1.772], [0.501, 6.9, 5.418], [9.226, 6.2, 2.256], [7.907, 5.328, 4.286], [2.123, 1.543, 8.125], [7.259, 0.663, 3.149], [10.007, 0.569, 3.464]], "Ta": [[6.418, 2.208, 2.43], [6.406, 4.348, 8.61], [4.789, 8.522, 0.191], [4.75, 7.917, 3.745]], "Ti": [[0.345, 0.202, 1.641], [0.767, 5.394, 10.396], [1.215, 8.176, 4.17], [8.366, 2.252, 0.069], [3.954, 5.374, 6.093], [2.508, 0.156, 9.699], [2.3, 3.047, 1.113], [3.604, 5.985, 8.894], [8.58, 10.144, 3.854], [1.497, 4.869, 3.529], [8.396, 7.07, 3.469], [3.568, 8.811, 7.673], [0.564, 2.697, 8.355], [6.486, 7.202, 6.849], [6.161, 5.177, 3.924], [9.046, 7.068, 9.026], [6.359, 2.688, 5.885], [4.793, 5.45, 1.284], [9.672, 8.254, 6.168], [1.986, 7.764, 1.307], [8.656, 0.263, 7.492], [5.416, 10.447, 5.954], [1.612, 0.314, 6.569], [1.193, 5.849, 6.958], [7.976, 9.498, 0.799]], "Zn": [[3.504, 2.129, 4.254], [0.528, 2.11, 3.966], [3.482, 2.89, 8.839], [9.036, 4.351, 2.825], [5.855, 0.918, 9.404]]}}, "run_times": ["melt and quench on the learned potential PET-MAD-S 1.6 (with VASP's single points, to correct its pressure), 6 runs (97 to 101 atoms): 7,579 to 8,057 s each on 4 vCPUs (AMD EPYC).", "r²SCAN+rVV10 relaxation in VASP, 6 runs (97 to 101 atoms): 497 to 3,652 s each on 16 vCPUs (AMD EPYC, Intel Xeon).", "r²SCAN response to a field in VASP, 4 runs (97 to 101 atoms): 1,186 to 1,899 s each on 16 vCPUs (AMD EPYC, Intel Xeon).", "r²SCAN+rVV10 force constants in VASP, 4 runs (97 to 101 atoms): 1,272 to 3,764 s each on 16 vCPUs (AMD EPYC).", "r²SCAN+rVV10 elastic constants in VASP, 6 runs (97 to 101 atoms): 2,210 to 6,955 s each on 16 vCPUs (AMD EPYC).", "HSE06 levels in VASP, 4 runs (97 to 101 atoms): 186 to 1,175 s each on 16 vCPUs (AMD EPYC, Intel Xeon).", "r²SCAN optical spectrum in VASP, 4 runs (97 to 101 atoms): 517 to 1,228 s each on 16 vCPUs (AMD EPYC, Intel Xeon)."]}